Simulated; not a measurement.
{"formula": "Bi2O2(TeO3)", "space_group": "Aem2", "property": "Seebeck coefficient against doping and temperature", "of": {"carriers": "electrons"}, "method": {"name": "Boltzmann equation at a constant relaxation time, on HSE06's bands with spin–orbit coupling, as our own script fitted them to its levels and r²SCAN's", "program": "The DFT code and BoltzTraP2 26.3.1", "known_error": "In our only tests with gaps over 1 eV in r²SCAN, on three oxides and TiCoSb, whose gaps reach 2.2 eV, it fell short of all 14 measured coefficients, typically by a third. Our checks add no k-points between the lines that a note describes, so a value can occasionally be off by several times what they show, above all where many bands cross near an edge, as in a supercell."}, "notes": ["Each mass is that of one parabolic band with as many electrons and the same conductivity or Seebeck coefficient.", "While one sign of carrier conducts, the coefficient depends on how the relaxation time changes with energy, and not on its length. The second set of values has scattering in proportion to the density of states, which in doped crystals missed measurements by more, nearly always falling short, and sometimes had the wrong sign.", "The highest power factor is sought among the dopings of 10¹⁷ to 10²¹ per cm³ that give the coefficient the carriers' own sign, and leave the Fermi level within 0.5 eV of the gap.", "Doping only moves the Fermi level in the static crystal's bands, which is crude at 10²¹ per cm³. Phonon drag and polarons are left out, and whether the crystal can be so doped or so heated isn't calculated.", "The remaining notes are on the crystal's structure and ground state.", "Without spin–orbit coupling, a wide gap in r²SCAN+rVV10 of an oxide of Bi is typically within about 10% of the measured edge of absorption."], "caution": "Some of these results are doubtful; see the notes after them.", "values": {"net_doping_per_cm3": [1e+18, 1e+19, 1e+20, 1e+21], "seebeck_coefficient_microvolt_per_K": {"300 K": [-491, -295, -118, -6], "600 K": [-568, -370, -178, -15], "900 K": [-606, -408, -211, -30]}, "seebeck_coefficient_with_scattering_by_density_of_states_microvolt_per_K": {"300 K": [-446, -252, -96, 12], "600 K": [-538, -341, -158, 15], "900 K": [-582, -384, -191, 8]}, "seebeck_coefficient_by_axis_microvolt_per_K": {"a": {"300 K": [-447, -248, -56, -10], "600 K": [-503, -305, -110, -42], "900 K": [-543, -345, -150, -85]}, "b": {"300 K": [-503, -306, -126, 4], "600 K": [-576, -378, -183, 1], "900 K": [-609, -411, -212, -14]}, "c": {"300 K": [-490, -295, -119, -12], "600 K": [-569, -372, -179, -25], "900 K": [-608, -410, -214, -38]}}, "conductivity_over_relaxation_time_1e18_per_ohm_m_s": {"300 K": [0.032, 0.32, 3.1, 21], "600 K": [0.03, 0.3, 2.9, 20], "900 K": [0.029, 0.28, 2.8, 18]}, "conductivity_over_relaxation_time_by_axis_1e18_per_ohm_m_s": {"a": {"300 K": [0.0086, 0.083, 0.53, 0.94], "600 K": [0.0052, 0.051, 0.38, 0.98], "900 K": [0.0036, 0.036, 0.29, 1.1]}, "b": {"300 K": [0.033, 0.34, 3.6, 25], "600 K": [0.035, 0.35, 3.5, 23], "900 K": [0.034, 0.34, 3.3, 21]}, "c": {"300 K": [0.053, 0.53, 5.1, 38], "600 K": [0.051, 0.51, 5.0, 36], "900 K": [0.048, 0.48, 4.7, 33]}}, "fermi_level_above_the_conduction_band_bottom_eV": {"300 K": [-0.08, -0.02, 0.07, 0.42], "600 K": [-0.22, -0.1, 0.04, 0.41], "900 K": [-0.37, -0.19, 0.01, 0.39]}, "conductivity_mass_in_electron_masses": {"300 K": [0.89, 0.89, 0.92, 1.3], "600 K": [0.93, 0.93, 0.96, 1.4], "900 K": [0.99, 0.99, 1.0, 1.5]}, "seebeck_mass_in_electron_masses": {"300 K": [0.98, 0.98, 0.95, null], "600 K": [0.89, 0.89, 0.85, 0.25], "900 K": [0.8, 0.79, 0.76, 0.33]}, "highest_power_factor_over_relaxation_time_1e10_W_per_m_K2_s": {"300 K": 4.4, "600 K": 9.3, "900 K": 13}, "doping_at_that_power_factor_per_cm3": {"300 K": 7e+19, "600 K": 1e+20, "900 K": 2e+20}, "seebeck_coefficient_at_that_power_factor_microvolt_per_K": {"300 K": -144, "600 K": -165, "900 K": -176}, "gap_of_these_bands_eV": 3.06}, "structure": {"cell": {"a": 11.542, "b": 16.442, "c": 5.497}, "sites": [["Bi", "4c", 0.1208, 0.25, 0], ["Bi", "4c", 0.3763, 0.25, 0.4822], ["Bi", "8d", 0.1088, 0.085, 0.4682], ["Te", "8d", 0.3685, 0.0797, 0.9602], ["O", "4a", 0, 0, 0.2671], ["O", "4c", 0.2095, 0.25, 0.3492], ["O", "8d", 0.0186, 0.1606, 0.1884], ["O", "8d", 0.2349, 0.0454, 0.1216], ["O", "8d", 0.2965, 0.1593, 0.7682], ["O", "8d", 0.4336, 0.1449, 0.2061]], "relaxed_in": "r²SCAN+rVV10", "starting_structure": "a measured one from the Crystallography Open Database"}, "ground_state": {"method": "r²SCAN+rVV10", "program": "dft", "energy_above_hull_meV_per_atom": 0, "magnetic_order": "none"}, "notes_on_the_results": {"notes": ["The bands are r²SCAN's, corrected by a fit to HSE06's own levels at 34 k-points. Near the edges the fit misses a point that is left out of it by about 3 meV, on average.", "The bands have a gap of 3.06 eV, against a gap of 2.44 eV in r²SCAN with spin–orbit coupling.", "Within 0.3 eV of their bottom, the conduction bands have minima at the zone-boundary point k = (0.5, 1, 0) (one valley). Here k is in the reciprocal axes of the conventional cell. Valleys with a barrier of under 15 meV between them count as one. Where two bands cross, the interpolation can make the crossing look like a valley.", "The sums count the calculated bands' states within 1.2 eV of the band edges, with BoltzTraP2's limit on the Fermi function's argument (fd._FD_XMAX) set to 60. For the second set, our script finds the mean squared velocity at each energy in bins of 0.005 meV, on up to eight randomly shifted k-meshes.", "BoltzTraP2 interpolated the bands from 459 k-points that symmetry leaves distinct, and misses further points near the edges by about 1 meV. The crystal's lattice planes lie up to 11.5 Å apart, so each k-point near a band edge was put on a line of 16 across the zone, at right angles to those planes. As a check, the sums were repeated with lines of half as many, and with a Fourier series that is smoother from one line to the next, each time with other random shifts. That changes the given tables of Seebeck coefficients and conductivities by 3% or less, with a coefficient's size taken as at least 86 μV/K and at most 500. A Seebeck mass is also null where the coefficient is under 10 μV/K in size.", "The values without an axis are for grains of all orientations side by side. It can conduct under 5% as well along a as it does at best, so the coefficient there is of little use."]}, "run_times": {"this_property": ["r²SCAN single point (32 atoms, 24 k-points): 40 s on 4 vCPUs (Intel Xeon 6975P-C).", "r²SCAN single point (32 atoms, 96 k-points): 19 s on 16 vCPUs (AMD EPYC).", "r²SCAN single point with band energies, 2 runs (32 atoms, 24 k-points): 52 s (bands at 9 k-points) and 1.9 min (bands at 28 k-points) on 4 vCPUs (Intel Xeon).", "r²SCAN+SOC single point with band energies, 12 runs (32 atoms, 24 k-points): from 56 s (bands at 4 k-points) to 8.8 min (bands at 49 k-points) on 16 vCPUs, summing to 44 min.", "Gaussian-process model of a hybrid's correction to the bands, 3 runs: 1 to 2 s each on 4 vCPUs (AMD EPYC), summing to 4 s.", "HSE06+SOC single point with band energies, 5 runs (32 atoms, 6 k-points, bands at 6 k-points, light settings): 4.3 to 5.5 min each on 32 vCPUs (AMD EPYC), summing to 25 min.", "BoltzTraP2, band interpolation and Boltzmann transport, 3 runs (32 atoms, 32 bands): from 29 s (459 irreducible k-points) to 34 s (249 irreducible k-points) on 4 vCPUs (AMD EPYC), summing to 93 s.", "BoltzTraP2, band interpolation and search for valleys (32 atoms, 32 bands, 119 irreducible k-points): 3 s on 4 vCPUs (AMD EPYC).", "Together these used 26 vCPU-hours."]}}